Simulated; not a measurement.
{"material": "amorphous Y₀.₇Si₀.₃O₁N₀.₄₃ on InGaAs₂", "family": "amorphous insulators on silicon, germanium and other cubic channels", "design": {"channel": "InGaAs2", "host": "Y", "guest": "Si", "share": 0.3, "nitrogen": 0.3}, "what": "one periodic stack of amorphous Y₀.₇Si₀.₃O₁N₀.₄₃ and InGaAs₂(001), with two interfaces", "formula": "Ga24In24Y42As40N28O69Si18", "method": "A stack is periodic, with two abrupt interfaces on InGaAs₂(001), and has no native oxide, interlayer, hydrogen or fixed charge. Both of the channel's faces end in Ga and In. The insulator has just enough extra anions to take the electrons of the faces' cut bonds. The channel is an unstrained, ordered cell of eight atoms, and not a random alloy. The insulator was melted and quenched between the faces by the learned potential PET-MAD, with every mass set to 25 u, under restraints that keep the channel whole, its back bonds free of anions, the anions apart and the film unpolarised. Then r²SCAN relaxed it for up to about eight steps at one k-point, with the channel's inner planes held, and lined up the two sides by the potentials at their atoms. The insulator's edges are medians over 6 cells of the glass alone, which PET-MAD quenched and r²SCAN relaxed. They are from PBE0 with 1/ε∞ of exact exchange, in one snapshot of PET-MAD's zero-point and 300 K vibrations. The channel's edges are HSE06's at r²SCAN's lattice, with the valence edge raised as spin–orbit coupling raises r²SCAN's. The code is our DFT code, but for the channel's lattice and spin–orbit shift and the glass's ε∞, which are VASP's.", "check_against_measurements": {"summary": "This method failed its check, against internal photoemission from one group on 12 channels and photoemission from seven groups on silicon. Between channels, a change in the insulator's conduction edge over the channel's valence edge was 0.68 eV off (root mean square), where 0.5 was allowed and predicting no change gives 0.70. A change of insulator was 0.69 eV off for electrons, against 0.64, and 0.87 for holes, against 0.92. Without silica, both were about twice as far off as predicting no change. Against internal photoemission, the conduction edges of insulators other than silica lay 0.5 eV too low on silicon, on average, and 0.5 eV too high on germanium. Barriers for holes were 0.7 eV too high on average, and Al₂O₃'s and HfO₂'s on silicon 0.9 to 2.3 eV too high. Nine of the alloy channels weren't compared, SiGe among them. The channel's gap, which the barrier for electrons subtracts, is unchecked, as are the density, the permittivity and the bonds.", "properties": {}}, "caveats": ["The potential feels no long-range field, and it sets where the ions near the interface end up, and so the interface's dipole. Melting eight pairs again in r²SCAN moved their mean barriers by up to 0.7 eV, and the standard errors leave that out.", "A stack has a gap if r²SCAN gives it over 0.3 eV at its one k-point. The others are averaged in, and the mean is unsound if they are the majority.", "By our own rule, a cell is partly crystallised if its cations' strongest Bragg peak is over half a perfect crystal's. Glassy ones have 0.15 to 0.4 of it, and some lie between.", "The hybrid's gaps of these glasses can miss those of real films by about 2 eV either way. Silica's is 9.9 eV against a measured 8.9 (Afanas'ev and Stesmans, 2000)."], "this_stack": {"electron_barrier_ev": 2.486, "hole_barrier_ev": 1.581, "r2scan_gap_at_one_k_point_ev": 1.235}, "mean_of_all_stacks": {"electron_barrier_ev": 2.56, "hole_barrier_ev": 1.503, "percent_with_a_gap": 90.0}, "partly_crystallised": false, "strongest_bragg_peak_of_the_cations": 0.194, "mean_atom_of_the_channel_faces": {"bonds_to_insulator_anions": 1.812, "bonds_to_insulator_cations": 0.125, "bonds_along_the_face": 0.125, "share_with_under_four_bonds": 0.125}, "largest_force_left_ev_angstrom": 0.069, "quench_ps": 13.8, "structure_from_learned_potential": {"lattice_angstrom": [[11.782, 0.0, 0.0], [0.0, 11.782, 0.0], [0.0, 0.0, 32.86]], "sites_fractional": [["Ga", 0.9776, 0.9935, 0.4509], ["In", 0.2107, 0.2184, 0.454], ["Ga", 0.0186, 0.524, 0.4464], ["In", 0.2494, 0.7233, 0.443], ["Ga", 0.5152, 0.0117, 0.4466], ["In", 0.7337, 0.209, 0.4464], ["Ga", 0.525, 0.4857, 0.4476], ["In", 0.7463, 0.718, 0.4549], ["As", 0.1124, 0.3686, 0.4054], ["As", 0.3771, 0.1295, 0.4077], ["As", 0.1134, 0.8748, 0.4086], ["As", 0.4007, 0.6117, 0.4037], ["As", 0.6256, 0.36, 0.4023], ["As", 0.8889, 0.1202, 0.4008], ["As", 0.6276, 0.8679, 0.4055], ["As", 0.8872, 0.6295, 0.4026], ["Ga", 0.0021, 0.2518, 0.3575], ["In", 0.2481, 1.0, 0.3605], ["Ga", 0.9994, 0.7554, 0.3588], ["In", 0.2502, 0.4943, 0.3599], ["Ga", 0.4941, 0.2484, 0.3588], ["In", 0.7484, 0.9933, 0.3577], ["Ga", 0.5075, 0.7527, 0.3596], ["In", 0.7526, 0.5011, 0.3584], ["As", 0.1151, 0.125, 0.3137], ["As", 0.385, 0.375, 0.3137], ["As", 0.1151, 0.625, 0.3137], ["As", 0.385, 0.875, 0.3137], ["As", 0.6151, 0.125, 0.3137], ["As", 0.885, 0.375, 0.3137], ["As", 0.6151, 0.625, 0.3137], ["As", 0.885, 0.875, 0.3137], ["Ga", 0.0, 0.0, 0.2689], ["In", 0.25, 0.25, 0.2689], ["Ga", 0.0, 0.5, 0.2689], ["In", 0.25, 0.75, 0.2689], ["Ga", 0.5, 0.0, 0.2689], ["In", 0.75, 0.25, 0.2689], ["Ga", 0.5, 0.5, 0.2689], ["In", 0.75, 0.75, 0.2689], ["As", 0.1151, 0.375, 0.2241], ["As", 0.385, 0.125, 0.2241], ["As", 0.1151, 0.875, 0.2241], ["As", 0.385, 0.625, 0.2241], ["As", 0.6151, 0.375, 0.2241], ["As", 0.885, 0.125, 0.2241], ["As", 0.6151, 0.875, 0.2241], ["As", 0.885, 0.625, 0.2241], ["Ga", 0.0, 0.25, 0.1793], ["In", 0.25, 0.0, 0.1793], ["Ga", 0.0, 0.75, 0.1793], ["In", 0.25, 0.5, 0.1793], ["Ga", 0.5, 0.25, 0.1793], ["In", 0.75, 0.0, 0.1793], ["Ga", 0.5, 0.75, 0.1793], ["In", 0.75, 0.5, 0.1793], ["As", 0.1151, 0.125, 0.1345], ["As", 0.385, 0.375, 0.1345], ["As", 0.1151, 0.625, 0.1345], ["As", 0.385, 0.875, 0.1345], ["As", 0.6151, 0.125, 0.1345], ["As", 0.885, 0.375, 0.1345], ["As", 0.6151, 0.625, 0.1345], ["As", 0.885, 0.875, 0.1345], ["Ga", 0.0019, 0.9973, 0.0894], ["In", 0.2486, 0.2486, 0.0909], ["Ga", 0.9858, 0.5133, 0.0896], ["In", 0.2427, 0.7614, 0.0877], ["Ga", 0.4955, 0.0047, 0.0893], ["In", 0.7508, 0.253, 0.0884], ["Ga", 0.4983, 0.5059, 0.0912], ["In", 0.7534, 0.749, 0.0863], ["As", 0.1136, 0.3902, 0.0521], ["As", 0.3727, 0.1195, 0.044], ["As", 0.1044, 0.8764, 0.0393], ["As", 0.398, 0.6448, 0.0438], ["As", 0.6087, 0.3832, 0.046], ["As", 0.8915, 0.1272, 0.045], ["As", 0.6321, 0.9055, 0.0421], ["As", 0.8706, 0.6171, 0.0343], ["Ga", 0.0179, 0.2563, 0.0075], ["In", 0.2194, 0.0272, 0.9941], ["Ga", 0.9765, 0.7606, 0.9873], ["In", 0.274, 0.4849, 0.0107], ["Ga", 0.4792, 0.2635, 0.0058], ["In", 0.7835, 0.0058, 0.9899], ["Ga", 0.5589, 0.7477, 0.0056], ["In", 0.6798, 0.5247, 0.9881], ["O", 0.9965, 0.6429, 0.7568], ["Y", 0.2399, 0.3583, 0.7635], ["Y", 0.0118, 0.6016, 0.5928], ["O", 0.1397, 0.1463, 0.6108], ["Y", 0.2189, 0.6671, 0.9315], ["O", 0.9947, 0.9392, 0.7845], ["O", 0.8796, 0.2562, 0.6509], ["Y", 0.9247, 0.6136, 0.8234], ["O", 0.571, 0.4197, 0.6989], ["Si", 0.0974, 0.8108, 0.664], ["O", 0.5666, 0.1946, 0.9693], ["O", 0.1439, 0.1961, 0.9817], ["O", 0.3322, 0.9648, 0.6073], ["Si", 0.8837, 0.2291, 0.9267], ["Si", 0.179, 0.47, 0.8469], ["N", 0.105, 0.4988, 0.802], ["Si", 0.8624, 0.3922, 0.5169], ["O", 0.577, 0.0605, 0.643], ["O", 0.909, 0.3845, 0.718], ["Y", 0.2903, 0.9768, 0.6712], ["O", 0.7602, 0.1962, 0.575], ["O", 0.6076, 0.564, 0.7782], ["Y", 0.633, 0.1775, 0.9132], ["Si", 0.6199, 0.5019, 0.5211], ["N", 0.9075, 0.1613, 0.7308], ["Y", 0.0003, 0.992, 0.9263], ["N", 0.3663, 0.4396, 0.6594], ["Y", 0.528, 0.2325, 0.6697], ["Si", 0.3857, 0.8514, 0.509], ["O", 0.381, 0.394, 0.9011], ["Y", 0.1065, 0.2128, 0.852], ["O", 0.5726, 0.5831, 0.8596], ["O", 0.1563, 0.5273, 0.7218], ["Y", 0.2708, 0.1091, 0.5595], ["N", 0.3841, 0.3715, 0.9785], ["N", 0.7632, 0.7909, 0.5105], ["O", 0.9827, 0.7517, 0.6843], ["Y", 0.9927, 0.4952, 0.9294], ["O", 0.728, 0.2752, 0.7629], ["O", 0.0652, 0.7283, 0.5368], ["O", 0.3777, 0.6992, 0.6199], ["Si", 0.5741, 0.9594, 0.8678], ["Y", 0.7311, 0.9729, 0.5097], ["Si", 0.4739, 0.7277, 0.6553], ["O", 0.8076, 0.7457, 0.8], ["O", 0.5554, 0.8372, 0.7547], ["N", 0.2741, 0.0121, 0.7385], ["O", 0.5637, 0.5736, 0.5582], ["O", 0.7209, 0.0511, 0.7662], ["O", 0.6637, 0.0643, 0.8526], ["O", 0.3413, 0.7889, 0.8935], ["O", 0.1745, 0.4885, 0.9543], ["Y", 0.5072, 0.7021, 0.9037], ["Y", 0.382, 0.7751, 0.7411], ["Y", 0.8815, 0.7918, 0.7419], ["N", 0.1437, 0.5914, 0.4708], ["N", 0.8774, 0.8702, 0.961], ["Y", 0.2574, 0.7533, 0.8344], ["O", 0.9119, 0.4786, 0.4835], ["Y", 0.6578, 0.7459, 0.5631], ["O", 0.4894, 0.8315, 0.5425], ["Y", 0.9762, 0.5421, 0.6919], ["Y", 0.9453, 0.8635, 0.5551], ["N", 0.0952, 0.9578, 0.6602], ["Y", 0.6027, 0.2429, 0.5412], ["O", 0.6013, 0.7304, 0.6341], ["O", 0.2863, 0.3307, 0.584], ["O", 0.9585, 0.939, 0.8629], ["Y", 0.1481, 0.3794, 0.544], ["N", 0.4446, 0.6366, 0.6948], ["N", 0.0289, 0.6799, 0.9409], ["O", 0.5229, 0.4089, 0.5034], ["O", 0.3138, 0.9573, 0.5266], ["N", 0.288, 0.7398, 0.5094], ["Y", 0.2175, 0.302, 0.6487], ["O", 0.4201, 0.6998, 0.8064], ["Y", 0.3218, 0.0001, 0.8895], ["Y", 0.5353, 0.1426, 0.8018], ["N", 0.9316, 0.0321, 0.597], ["Si", 0.7638, 0.1595, 0.7378], ["O", 0.1072, 0.2317, 0.7832], ["O", 0.3616, 0.2138, 0.7721], ["N", 0.2917, 0.1963, 0.8782], ["O", 0.7016, 0.15, 0.6938], ["N", 0.5191, 0.2944, 0.8455], ["O", 0.2206, 0.695, 0.7707], ["N", 0.1538, 0.2086, 0.5127], ["Y", 0.2248, 0.3076, 0.9356], ["Y", 0.0909, 0.0797, 0.7436], ["O", 0.4525, 0.8553, 0.6767], ["O", 0.1867, 0.5605, 0.5536], ["O", 0.121, 0.9527, 0.5744], ["N", 0.6381, 0.8305, 0.8725], ["Y", 0.7725, 0.0829, 0.6274], ["O", 0.7953, 0.3091, 0.8996], ["Y", 0.9498, 0.1622, 0.5432], ["Y", 0.2444, 0.6059, 0.661], ["Y", 0.7035, 0.4502, 0.8678], ["O", 0.8678, 0.5363, 0.6343], ["Y", 0.7887, 0.7511, 0.9185], ["O", 0.5026, 0.1005, 0.7332], ["O", 0.7699, 0.8697, 0.6934], ["O", 0.9189, 0.1774, 0.8272], ["Y", 0.9221, 0.3144, 0.7857], ["O", 0.4322, 0.8821, 0.4642], ["O", 0.8392, 0.2639, 0.4963], ["Y", 0.7832, 0.7155, 0.6548], ["O", 0.8189, 0.4604, 0.8087], ["O", 0.0578, 0.7563, 0.8317], ["Y", 0.609, 0.9564, 0.7083], ["N", 0.9209, 0.0039, 0.5021], ["O", 0.0029, 0.1778, 0.9065], ["O", 0.6308, 0.5774, 0.4777], ["N", 0.2971, 0.395, 0.8281], ["N", 0.6159, 0.1052, 0.4795], ["Si", 0.1693, 0.6532, 0.5163], ["O", 0.587, 0.4441, 0.9345], ["O", 0.9357, 0.3217, 0.9617], ["O", 0.8034, 0.6191, 0.7125], ["N", 0.9559, 0.3706, 0.5575], ["O", 0.5731, 0.3314, 0.6064], ["O", 0.1786, 0.9394, 0.838], ["Y", 0.803, 0.3779, 0.6046], ["O", 0.0835, 0.2522, 0.6944], ["Si", 0.0665, 0.0243, 0.6143], ["N", 0.0976, 0.392, 0.8796], ["O", 0.4724, 0.9796, 0.8333], ["O", 0.8391, 0.5793, 0.8874], ["O", 0.1063, 0.4862, 0.6399], ["O", 0.3923, 0.4635, 0.7458], ["Y", 0.5075, 0.9847, 0.5888], ["N", 0.8095, 0.1096, 0.9377], ["Si", 0.0501, 0.8928, 0.8288], ["N", 0.1227, 0.7299, 0.622], ["Y", 0.829, 0.0287, 0.824], ["Si", 0.4473, 0.4892, 0.7002], ["O", 0.5154, 0.0134, 0.9087], ["O", 0.8486, 0.7379, 0.5925], ["O", 0.2187, 0.5935, 0.8681], ["Si", 0.1267, 0.5972, 0.7642], ["N", 0.3413, 0.1827, 0.6843], ["N", 0.1874, 0.9722, 0.9355], ["Y", 0.715, 0.4704, 0.7419], ["Y", 0.2491, 0.8147, 0.5796], ["Si", 0.3791, 0.305, 0.8607], ["O", 0.217, 0.788, 0.6912], ["Y", 0.436, 0.4485, 0.5964], ["Si", 0.9445, 0.2607, 0.6949], ["N", 0.6373, 0.6893, 0.9603], ["O", 0.4616, 0.1403, 0.5596], ["Y", 0.6169, 0.7377, 0.8062], ["N", 0.7346, 0.4314, 0.538], ["Y", 0.4559, 0.5124, 0.8095], ["Si", 0.4475, 0.4499, 0.9403], ["O", 0.6906, 0.9456, 0.5739], ["O", 0.4013, 0.582, 0.9406], ["Si", 0.3619, 0.1263, 0.733]]}, "structure_after_r2scan": {"lattice_angstrom": [[11.782, 0.0, 0.0], [0.0, 11.782, 0.0], [0.0, 0.0, 32.86]], "sites_fractional": [["Ga", 0.9788, 0.9944, 0.4507], ["In", 0.2113, 0.2188, 0.4545], ["Ga", 0.0184, 0.5217, 0.447], ["In", 0.2492, 0.7265, 0.442], ["Ga", 0.5206, 0.0076, 0.4482], ["In", 0.7376, 0.2072, 0.4477], ["Ga", 0.5267, 0.4887, 0.4483], ["In", 0.7436, 0.7288, 0.4566], ["As", 0.1106, 0.3673, 0.4055], ["As", 0.3809, 0.1291, 0.4092], ["As", 0.113, 0.8754, 0.4077], ["As", 0.4024, 0.6136, 0.4038], ["As", 0.6258, 0.3591, 0.4036], ["As", 0.8897, 0.1201, 0.4003], ["As", 0.6258, 0.8668, 0.4047], ["As", 0.8847, 0.6308, 0.4048], ["Ga", 0.0021, 0.2516, 0.3573], ["In", 0.2506, 0.0019, 0.3611], ["Ga", 0.9983, 0.7534, 0.3592], ["In", 0.2502, 0.4941, 0.3609], ["Ga", 0.4944, 0.2482, 0.3594], ["In", 0.749, 0.9938, 0.358], ["Ga", 0.5067, 0.7526, 0.359], ["In", 0.7527, 0.5012, 0.3597], ["As", 0.1151, 0.125, 0.3137], ["As", 0.385, 0.375, 0.3137], ["As", 0.1151, 0.625, 0.3137], ["As", 0.385, 0.875, 0.3137], ["As", 0.6151, 0.125, 0.3137], ["As", 0.885, 0.375, 0.3137], ["As", 0.6151, 0.625, 0.3137], ["As", 0.885, 0.875, 0.3137], ["Ga", 0.0, 0.0, 0.2689], ["In", 0.25, 0.25, 0.2689], ["Ga", 0.0, 0.5, 0.2689], ["In", 0.25, 0.75, 0.2689], ["Ga", 0.5, 0.0, 0.2689], ["In", 0.75, 0.25, 0.2689], ["Ga", 0.5, 0.5, 0.2689], ["In", 0.75, 0.75, 0.2689], ["As", 0.1151, 0.375, 0.2241], ["As", 0.385, 0.125, 0.2241], ["As", 0.1151, 0.875, 0.2241], ["As", 0.385, 0.625, 0.2241], ["As", 0.6151, 0.375, 0.2241], ["As", 0.885, 0.125, 0.2241], ["As", 0.6151, 0.875, 0.2241], ["As", 0.885, 0.625, 0.2241], ["Ga", 0.0, 0.25, 0.1793], ["In", 0.25, 0.0, 0.1793], ["Ga", 0.0, 0.75, 0.1793], ["In", 0.25, 0.5, 0.1793], ["Ga", 0.5, 0.25, 0.1793], ["In", 0.75, 0.0, 0.1793], ["Ga", 0.5, 0.75, 0.1793], ["In", 0.75, 0.5, 0.1793], ["As", 0.1151, 0.125, 0.1345], ["As", 0.385, 0.375, 0.1345], ["As", 0.1151, 0.625, 0.1345], ["As", 0.385, 0.875, 0.1345], ["As", 0.6151, 0.125, 0.1345], ["As", 0.885, 0.375, 0.1345], ["As", 0.6151, 0.625, 0.1345], ["As", 0.885, 0.875, 0.1345], ["Ga", 0.0023, 0.9964, 0.0889], ["In", 0.2491, 0.2476, 0.0905], ["Ga", 0.9859, 0.5131, 0.0892], ["In", 0.2436, 0.7594, 0.0871], ["Ga", 0.4955, 0.003, 0.0891], ["In", 0.7502, 0.253, 0.0883], ["Ga", 0.498, 0.5057, 0.0904], ["In", 0.7528, 0.7484, 0.0858], ["As", 0.1115, 0.3871, 0.052], ["As", 0.371, 0.1147, 0.0441], ["As", 0.1011, 0.8714, 0.0395], ["As", 0.3943, 0.6395, 0.0423], ["As", 0.6068, 0.3798, 0.0459], ["As", 0.8888, 0.1242, 0.0453], ["As", 0.6304, 0.902, 0.0418], ["As", 0.8683, 0.6138, 0.0347], ["Ga", 0.0152, 0.2526, 0.0077], ["In", 0.2157, 0.0229, 0.9944], ["Ga", 0.9726, 0.7515, 0.9863], ["In", 0.2729, 0.4746, 0.0091], ["Ga", 0.4804, 0.2551, 0.0056], ["In", 0.7833, 0.9992, 0.9897], ["Ga", 0.5567, 0.7439, 0.005], ["In", 0.6743, 0.5181, 0.9874], ["O", 0.9928, 0.6345, 0.7553], ["Y", 0.2363, 0.3493, 0.7624], ["Y", 0.0046, 0.5912, 0.5903], ["O", 0.123, 0.1403, 0.6071], ["Y", 0.2166, 0.653, 0.9301], ["O", 0.9886, 0.9309, 0.7847], ["O", 0.8656, 0.2431, 0.6494], ["Y", 0.9231, 0.6037, 0.8221], ["O", 0.5663, 0.4069, 0.699], ["Si", 0.0902, 0.7996, 0.6622], ["O", 0.575, 0.1825, 0.972], ["O", 0.1413, 0.1903, 0.9832], ["O", 0.3224, 0.9591, 0.6088], ["Si", 0.8834, 0.2222, 0.9259], ["Si", 0.1739, 0.4605, 0.8453], ["N", 0.1007, 0.4897, 0.8005], ["Si", 0.8672, 0.3837, 0.5177], ["O", 0.5649, 0.0481, 0.6434], ["O", 0.9012, 0.3748, 0.7157], ["Y", 0.2839, 0.9587, 0.673], ["O", 0.7502, 0.1689, 0.5682], ["O", 0.6068, 0.5508, 0.7788], ["Y", 0.6322, 0.1693, 0.914], ["Si", 0.6223, 0.4951, 0.5214], ["N", 0.8979, 0.1529, 0.7296], ["Y", 0.9968, 0.9854, 0.9252], ["N", 0.3629, 0.4291, 0.6585], ["Y", 0.5214, 0.22, 0.6687], ["Si", 0.387, 0.8444, 0.5097], ["O", 0.3779, 0.3846, 0.9003], ["Y", 0.1042, 0.205, 0.85], ["O", 0.5718, 0.5735, 0.8597], ["O", 0.1512, 0.5175, 0.7199], ["Y", 0.2663, 0.1035, 0.5599], ["N", 0.3824, 0.3595, 0.9778], ["N", 0.7622, 0.8044, 0.5117], ["O", 0.9746, 0.7412, 0.6822], ["Y", 0.9891, 0.4856, 0.9274], ["O", 0.72, 0.2649, 0.7622], ["O", 0.0672, 0.719, 0.536], ["O", 0.3731, 0.69, 0.6193], ["Si", 0.5705, 0.9527, 0.868], ["Y", 0.7362, 0.989, 0.5185], ["Si", 0.4704, 0.7161, 0.6544], ["O", 0.8041, 0.7347, 0.7997], ["O", 0.5533, 0.8221, 0.7547], ["N", 0.2613, 0.0098, 0.7384], ["O", 0.5694, 0.5628, 0.56], ["O", 0.7142, 0.0417, 0.7661], ["O", 0.6611, 0.0565, 0.8532], ["O", 0.3354, 0.7776, 0.8938], ["O", 0.1721, 0.4765, 0.9534], ["Y", 0.5031, 0.6929, 0.9028], ["Y", 0.3842, 0.7524, 0.741], ["Y", 0.873, 0.7793, 0.7402], ["N", 0.1458, 0.5933, 0.4676], ["N", 0.8746, 0.8622, 0.9607], ["Y", 0.2532, 0.7437, 0.8337], ["O", 0.929, 0.4795, 0.4903], ["Y", 0.6553, 0.7419, 0.5623], ["O", 0.4874, 0.8199, 0.5437], ["Y", 0.9712, 0.5319, 0.6899], ["Y", 0.9437, 0.8514, 0.5517], ["N", 0.0901, 0.9464, 0.6581], ["Y", 0.5935, 0.2375, 0.5394], ["O", 0.5973, 0.7204, 0.6336], ["O", 0.2861, 0.3182, 0.5846], ["O", 0.9504, 0.9269, 0.8629], ["Y", 0.143, 0.3701, 0.5473], ["N", 0.444, 0.6236, 0.6935], ["N", 0.0279, 0.6686, 0.9416], ["O", 0.5212, 0.4071, 0.5032], ["O", 0.3201, 0.9516, 0.5287], ["N", 0.2878, 0.7355, 0.509], ["Y", 0.2123, 0.2918, 0.6483], ["O", 0.4178, 0.6862, 0.8072], ["Y", 0.318, 0.9926, 0.8888], ["Y", 0.5311, 0.1345, 0.8007], ["N", 0.9225, 0.0152, 0.5956], ["Si", 0.7552, 0.1492, 0.737], ["O", 0.1008, 0.2247, 0.7815], ["O", 0.3586, 0.2073, 0.7719], ["N", 0.2889, 0.1875, 0.878], ["O", 0.6912, 0.1361, 0.6936], ["N", 0.5147, 0.2881, 0.844], ["O", 0.2184, 0.6822, 0.7703], ["N", 0.1527, 0.2051, 0.513], ["Y", 0.2194, 0.2958, 0.9343], ["Y", 0.0816, 0.0713, 0.7419], ["O", 0.4469, 0.8413, 0.6773], ["O", 0.1862, 0.5492, 0.5506], ["O", 0.1164, 0.9451, 0.5724], ["N", 0.634, 0.8231, 0.873], ["Y", 0.7617, 0.0668, 0.6253], ["O", 0.7944, 0.3024, 0.8995], ["Y", 0.9571, 0.1544, 0.544], ["Y", 0.2389, 0.5952, 0.6591], ["Y", 0.7039, 0.4411, 0.8652], ["O", 0.862, 0.5246, 0.6332], ["Y", 0.7833, 0.7454, 0.917], ["O", 0.4927, 0.0853, 0.7335], ["O", 0.763, 0.8593, 0.6925], ["O", 0.915, 0.1681, 0.8263], ["Y", 0.918, 0.304, 0.7838], ["O", 0.4361, 0.8794, 0.4656], ["O", 0.8547, 0.2599, 0.4939], ["Y", 0.7803, 0.7068, 0.6528], ["O", 0.8177, 0.45, 0.808], ["O", 0.0535, 0.7466, 0.831], ["Y", 0.6019, 0.9449, 0.7075], ["N", 0.9257, 0.0016, 0.502], ["O", 0.0029, 0.1718, 0.9058], ["O", 0.6334, 0.5774, 0.4796], ["N", 0.2912, 0.3844, 0.8275], ["N", 0.6185, 0.1023, 0.4817], ["Si", 0.171, 0.6453, 0.5143], ["O", 0.5837, 0.4327, 0.9348], ["O", 0.9354, 0.3151, 0.961], ["O", 0.7988, 0.6099, 0.7112], ["N", 0.9508, 0.3578, 0.5604], ["O", 0.5767, 0.3241, 0.6061], ["O", 0.1711, 0.9304, 0.8393], ["Y", 0.7929, 0.3681, 0.6041], ["O", 0.0724, 0.2401, 0.6916], ["Si", 0.0584, 0.0127, 0.6126], ["N", 0.0916, 0.3838, 0.8781], ["O", 0.4685, 0.9722, 0.8337], ["O", 0.8363, 0.5718, 0.8866], ["O", 0.103, 0.4747, 0.6375], ["O", 0.3883, 0.4563, 0.7451], ["Y", 0.4961, 0.9753, 0.5885], ["N", 0.8108, 0.1026, 0.9377], ["Si", 0.0435, 0.8832, 0.8286], ["N", 0.1164, 0.7183, 0.6206], ["Y", 0.8243, 0.0194, 0.8229], ["Si", 0.4435, 0.4774, 0.6991], ["O", 0.5123, 0.007, 0.9091], ["O", 0.8475, 0.7239, 0.5901], ["O", 0.2131, 0.5836, 0.8669], ["Si", 0.1224, 0.5871, 0.7626], ["N", 0.3352, 0.1775, 0.6847], ["N", 0.184, 0.9723, 0.9354], ["Y", 0.7108, 0.4594, 0.7401], ["Y", 0.2426, 0.8072, 0.5788], ["Si", 0.3751, 0.2958, 0.8596], ["O", 0.2088, 0.7757, 0.6902], ["Y", 0.435, 0.4387, 0.5961], ["Si", 0.9339, 0.2497, 0.6927], ["N", 0.6341, 0.6834, 0.9602], ["O", 0.4568, 0.1352, 0.5606], ["Y", 0.6148, 0.7254, 0.8066], ["N", 0.7345, 0.4173, 0.5358], ["Y", 0.4552, 0.4975, 0.8092], ["Si", 0.4445, 0.4386, 0.9395], ["O", 0.6808, 0.9317, 0.5796], ["O", 0.3991, 0.571, 0.9407], ["Si", 0.3539, 0.119, 0.7328]]}, "definitions": "The barrier for holes is the channel's valence edge less the insulator's, and that for electrons is the insulator's conduction edge less the channel's. By our own rule, the glass's valence edge passes over one filled level for every 20 anions, which in oxides usually puts it 0.2 to 0.7 eV under the highest, and with nitrogen can put it further. Its conduction edge passes over up to as many empty levels that are spread over fewer than ten atoms.", "run_times": ["r²SCAN and HSE06 on the channel's crystal in our DFT code (8 atoms): 279 s on 16 vCPUs (AMD EPYC).", "melt, quench and vibrations of the glass with PET-MAD, 6 runs (107 atoms): 1,615 to 1,729 s each on 4 vCPUs (Intel Xeon).", "r²SCAN relaxation of the glass in our DFT code, 6 runs (107 atoms): 178 to 528 s each on 16 vCPUs (AMD EPYC, Intel Xeon).", "levels of the glass in our DFT code, once with HSE06 and twice with dielectric-dependent PBE0, 6 runs (107 atoms): 208 to 391 s each on 16 vCPUs (AMD EPYC, Intel Xeon).", "melt and quench of the insulator on the channel with PET-MAD, 10 runs (245 atoms): 711 to 1,423 s each on 16 vCPUs (Intel Xeon).", "r²SCAN relaxation of the stack in our DFT code, 10 runs (245 atoms): 233 to 902 s each on 16 vCPUs (AMD EPYC, Intel Xeon)."]}